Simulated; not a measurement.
{"material": "Li on CdS(10-10)", "family": "semiconductors under one contact", "design": {"semiconductor": "CdS", "face": "(10-10)", "contact": "Li"}, "name": "Li on CdS(10-10)", "semiconductor": "CdS", "semiconductor_face": "(10-10)", "contact": "Li", "contact_structure": "bcc", "contact_space_group": "Im-3m", "spin": "none, so any magnetic order is left out", "terminating_element": null, "segregated_element": null, "method": "Periodic cells of alternating semiconductor and contact, each with two interfaces and its own orientation of the contact, which takes the strain. The learned potential PET-MAD chose each cell's endings and arrangement. Our DFT code then relaxed all but the semiconductor's middle in r²SCAN (PAW, 480 eV). A barrier joins r²SCAN's Fermi level to the bulk's HSE06 band edges through the electrostatic potential in that middle, with spin–orbit coupling in the valence edge. It and the interface energy are means of the cell's two interfaces. The interface energy is against the bulk semiconductor and the strained contact, whose strain energy is the learned potential's, at the chemical potentials given, which are in the middle of any range that is left free, and against the pure element for any added atoms. That with no reservoir has each cell at the potentials that favour it least, of those that the two crystals allow. A relaxation has settled once its forces are under 0.12 eV/Å and the next step promises under 0.03 eV, or once they are under 0.35 eV/Å and two steps have gained under 0.03 eV.", "check_against_measurements": {"summary": "The calculated electron barriers were compared with 84 published values, for cleanly laid metals and a few silicides on 16 semiconductors, and their difference between two semiconductors under one contact was 0.42 eV off (root mean square), or 0.38 eV without two partly finished cases. Diamond, SiC, GaN and ZnO were then set aside, as their barriers had been 0.6 to 1.2 eV off in separate checks of changing the contact, and on the other eleven it was 0.30 eV off, against 0.58 eV for predicting none, with barriers that were 0.16 eV too low on average, and nearly 0.4 eV on ZnS, ZnTe and CdTe. The difference between two contacts on one III–V crystal was worse than predicting none, and so was that between two nitrides or other such compounds on Si or Ge. On Ge, counting a later comparison, six of the seven contacts that were calculated under 0.35 eV measure 0.49 to 0.60. The ordered alloys, InAs, GaSb, AlSb, AlP, BP, BAs, BeTe, CdSe, the polar faces of CdS, compound contacts on any of these but Si and Ge, hole barriers, interface energies and the effect of changing the face are unchecked.", "properties": {"electron barrier": {"bar": "missed, with an error in a change of 0.42 eV, against a bar of 0.40 and 1.50 for predicting no change, once two partly finished cases are counted", "least_change_taken_as_resolved": "0.45 eV"}}, "failed": {"a barrier's change between two contacts on one III–V crystal": "an error in a change of 0.22 eV, against a bar of 0.40 and 0.17 for predicting no change", "a barrier's change between two nitrides or other such compounds on Si or Ge": "an error in a change of 0.36 eV, against a bar of 0.40 and 0.26 for predicting no change"}}, "notes": ["every interface is clean and at 0 K; the search lets the outer 3 to 4 Å of each crystal mix, which for a reactive metal can take up most or all of the contact, as that may be only 11 Å thick", "the search is short and can miss the lowest arrangement, and the barriers have no image lowering or band bending", "the k-mesh is shifted to leave out the zone's centre, so states at a band's very edge aren't sampled; a negative barrier means that the Fermi level lies in the band, and its size is rough", "VASP supplied the band edges' small steps from the k-mesh to the true extrema, and the spin–orbit shift"], "caution": "Some of these results are doubtful; see the notes after them.", "electron_barrier_eV": -0.38, "hole_barrier_eV": 2.55, "hse06_band_gap_eV": 2.16, "interface_energy_J_per_m2": -4.27, "interface_energy_with_no_reservoir_J_per_m2": -3.73, "values_are": "means over the cells", "cells_without_a_result": 0, "barrier_standard_error_eV": 0.22, "barrier_standard_error_is": "from the difference between a cell's two interfaces", "chemical_potentials_against_the_elements_eV": {"Cd": -0.81, "S": -0.81, "Li": 0.0}, "cells": [{"contact_face": "(100)", "contact_strains_percent": [2.5, -2.2], "area_angstrom2": 84.8, "formula": "Cd37Li54S46", "electron_barrier_eV": -0.43, "hole_barrier_eV": 2.59, "interface_energy_J_per_m2": -4.31, "rough_electron_barriers_at_the_semiconductors_upper_and_lower_faces_from_the_field_in_its_middle_eV": [-0.6, -0.26], "depth_of_the_deepest_atom_whose_bonding_differs_from_the_bulks_angstrom": 4.9, "k_mesh": [4, 4, 1], "largest_force_eV_per_angstrom": 0.076, "relaxation_settled": true, "thickest_mixed_layer_angstrom": 5.7, "contact_atoms": 54, "contact_atoms_over_3.6_angstrom_from_the_semiconductors": 1, "structure_from_the_learned_potential": {"lattice_angstrom": [[4.17, 6.778, 0.0], [-8.341, 6.778, 0.0], [2.547, 1.089, 33.937]], "species": ["S", "S", "S", "Cd", "Cd", "S", "Li", "Li", "Li", "Li", "Li", "Li", "S", "S", "Cd", "S", "Li", "Cd", "S", "Li", "Li", "Li", "Li", "Li", "Li", "Li", "Cd", "Cd", "S", "S", "S", "Cd", "Cd", "S", "Cd", "S", "Cd", "S", "Cd", "S", "Cd", "S", "Cd", "S", "Cd", "S", "Cd", "S", "Cd", "S", "Cd", "S", "Cd", "S", "Cd", "S", "Cd", "S", "Cd", "S", "Cd", "S", "Cd", "S", "Cd", "S", "Cd", "S", "Cd", "S", "Cd", "S", "Cd", "S", "Cd", "S", "Cd", "S", "Cd", "S", "Cd", "Cd", "S", "S", "S", "Cd", "Li", "Li", "Li", "Li", "Cd", "S", "Li", "S", "Li", "Cd", "S", "S", "Li", "Li", "S", "Li", "Li", "Li", "Li", "Cd", "S", "S", "S", "Li", "Li", "Li", "Li", "Li", "Li", "Li", "Li", "Li", "Li", "Li", "Li", "Li", "Li", "Li", "Li", "Li", "Li", "Li", "Li", "Li", "Li", "Li", "Li", "Li", "Li", "Li", "Li"], "cartesian_positions_angstrom": [[-1.907, 2.8, -14.424], [-6.45, 9.357, -13.939], [-1.792, 11.385, -13.919], [-2.819, 7.392, -14.272], [-0.353, 6.518, -13.369], [3.55, 6.361, -12.764], [-0.212, 2.013, -12.953], [-2.941, 12.113, -11.689], [1.57, 4.536, -12.167], [-1.855, 4.048, -12.287], [-5.095, 8.314, -12.165], [-4.354, 5.474, -12.316], [-4.048, 3.401, -11.11], [-0.079, 3.176, -10.924], [-2.078, 6.859, -11.158], [-3.985, 10.036, -10.95], [-0.155, 0.777, -10.62], [0.842, 7.221, -10.856], [-6.034, 6.936, -10.268], [-4.11, 8.063, -9.417], [-1.77, 9.579, -9.725], [-2.141, 2.879, -9.72], [-6.364, 9.486, -9.855], [-4.146, 11.44, -9.047], [-4.224, 4.983, -9.25], [-0.002, 4.705, -9.164], [-1.876, 6.93, -8.298], [2.032, 6.994, -8.313], [-2.076, 10.897, -7.756], [-2.077, 4.267, -7.804], [2.094, 4.145, -7.887], [-6.317, 6.687, -7.589], [-4.088, 3.251, -6.51], [0.036, 7.523, -6.665], [-4.24, 10.036, -6.474], [-4.1, 7.533, -6.754], [-0.005, 3.318, -6.528], [-0.105, 0.777, -6.673], [0.0, 6.781, -4.214], [0.0, 4.226, -4.214], [-4.17, 6.781, -4.214], [-4.17, 4.226, -4.214], [0.0, 0.003, -4.214], [-4.17, 11.004, -4.214], [-2.085, 3.392, -3.01], [2.085, 7.615, -3.01], [-2.085, 10.169, -3.01], [-2.085, 7.615, -3.01], [2.085, 3.392, -3.01], [-6.256, 7.615, -3.01], [2.085, 6.781, -0.602], [2.085, 4.226, -0.602], [-2.085, 6.781, -0.602], [-2.085, 4.226, -0.602], [-6.256, 6.781, -0.602], [-2.085, 11.004, -0.602], [0.0, 3.392, 0.602], [0.0, 0.837, 0.602], [-4.17, 3.392, 0.602], [0.0, 7.615, 0.602], [-4.17, 10.169, 0.602], [-4.17, 7.615, 0.602], [0.0, 0.003, 3.01], [-4.17, 11.004, 3.01], [0.0, 6.781, 3.01], [0.0, 4.226, 3.01], [-4.17, 6.781, 3.01], [-4.17, 4.226, 3.01], [2.085, 3.392, 4.214], [-6.256, 7.615, 4.214], [-2.085, 3.392, 4.214], [2.085, 7.615, 4.214], [-2.085, 10.169, 4.214], [-2.085, 7.615, 4.214], [-6.304, 6.772, 6.565], [-1.992, 10.969, 6.758], [2.058, 6.704, 6.488], [2.071, 4.16, 6.74], [-2.056, 6.63, 6.485], [-2.1, 4.123, 6.623], [-0.046, 3.191, 7.738], [-4.124, 10.173, 7.834], [0.008, 7.539, 7.867], [-4.133, 7.584, 7.812], [-0.086, 0.636, 7.899], [-4.096, 3.437, 8.168], [-2.015, 8.038, 8.966], [-4.848, 5.902, 9.441], [2.064, 8.223, 9.178], [1.952, 4.94, 9.472], [-3.015, 4.116, 10.606], [-0.129, 3.859, 10.234], [-4.248, 8.178, 10.304], [-4.486, 10.596, 10.465], [4.292, 6.491, 10.168], [-1.761, 9.037, 12.202], [-2.344, 6.794, 10.895], [-6.024, 6.9, 11.246], [-6.593, 9.314, 11.077], [-0.168, 6.392, 10.112], [2.01, 7.061, 11.177], [-2.772, 11.616, 12.005], [-0.819, 2.28, 12.069], [-3.77, 6.412, 12.72], [2.538, 5.101, 12.325], [-1.871, 8.027, 14.826], [1.295, 3.039, 13.425], [-2.518, 3.788, 13.243], [-4.106, 12.137, 14.004], [0.817, 8.19, 12.915], [-4.64, 3.677, 14.273], [-6.877, 7.278, 13.404], [-0.426, 4.826, 12.618], [-2.44, 5.349, 15.246], [-4.547, 9.686, 13.187], [2.383, 4.323, 15.104], [-0.634, -0.234, 15.979], [-2.157, 2.548, 15.264], [-4.206, 7.961, 15.982], [0.962, 2.204, 15.645], [0.294, 6.479, 15.727], [-0.431, 8.78, 16.908], [-3.028, 10.674, 15.499], [-6.058, 6.222, 17.017], [-0.466, 3.926, 17.463], [-2.055, 6.696, 18.293], [-2.512, 9.789, 18.296], [3.868, 5.676, 18.905], [2.259, 8.265, 17.89], [-3.737, 4.271, 18.157], [-4.458, 7.862, 19.805], [2.608, 3.314, 18.139], [1.028, 5.974, 18.593], [0.459, 10.61, 21.571], [-1.772, 11.899, 20.497], [0.528, 1.518, 19.508], [-1.498, 3.827, 20.45]]}, "structure_relaxed_in_r2scan": {"lattice_angstrom": [[4.17, 6.778, 0.0], [-8.341, 6.778, 0.0], [2.613, 1.162, 33.955]], "species": ["S", "S", "S", "Cd", "Cd", "S", "Li", "Li", "Li", "Li", "Li", "Li", "S", "S", "Cd", "S", "Li", "Cd", "S", "Li", "Li", "Li", "Li", "Li", "Li", "Li", "Cd", "Cd", "S", "S", "S", "Cd", "Cd", "S", "Cd", "S", "Cd", "S", "Cd", "S", "Cd", "S", "Cd", "S", "Cd", "S", "Cd", "S", "Cd", "S", "Cd", "S", "Cd", "S", "Cd", "S", "Cd", "S", "Cd", "S", "Cd", "S", "Cd", "S", "Cd", "S", "Cd", "S", "Cd", "S", "Cd", "S", "Cd", "S", "Cd", "S", "Cd", "S", "Cd", "S", "Cd", "Cd", "S", "S", "S", "Cd", "Li", "Li", "Li", "Li", "Cd", "S", "Li", "S", "Li", "Cd", "S", "S", "Li", "Li", "S", "Li", "Li", "Li", "Li", "Cd", "S", "S", "S", "Li", "Li", "Li", "Li", "Li", "Li", "Li", "Li", "Li", "Li", "Li", "Li", "Li", "Li", "Li", "Li", "Li", "Li", "Li", "Li", "Li", "Li", "Li", "Li", "Li", "Li", "Li", "Li"], "cartesian_positions_angstrom": [[-1.946, 2.77, -14.43], [-6.534, 9.41, -13.874], [-1.814, 11.431, -13.837], [-2.855, 7.446, -14.283], [-0.326, 6.515, -13.45], [3.447, 6.344, -12.779], [-0.259, 1.973, -12.949], [-2.985, 12.12, -11.746], [1.412, 4.476, -12.224], [-1.86, 3.987, -12.261], [-5.069, 8.313, -12.286], [-4.343, 5.4, -12.323], [-4.029, 3.332, -11.079], [-0.119, 3.083, -10.874], [-2.076, 6.82, -11.29], [-3.995, 10.032, -10.938], [-0.161, 0.725, -10.63], [0.767, 7.189, -10.831], [-6.054, 6.905, -10.254], [-4.08, 8.032, -9.614], [-1.801, 9.623, -9.738], [-2.135, 2.855, -9.659], [-6.358, 9.451, -9.888], [-4.133, 11.44, -9.083], [-4.229, 5.047, -9.385], [-0.031, 4.731, -9.262], [-1.867, 6.959, -8.318], [2.095, 6.966, -8.302], [-2.071, 10.909, -7.733], [-2.06, 4.302, -7.787], [2.106, 4.144, -7.906], [-6.279, 6.706, -7.605], [-4.07, 3.258, -6.541], [0.067, 7.527, -6.66], [-4.237, 10.037, -6.505], [-4.078, 7.534, -6.708], [0.016, 3.34, -6.57], [-0.064, 0.792, -6.636], [0.0, 6.781, -4.214], [0.0, 4.226, -4.214], [-4.17, 6.781, -4.214], [-4.17, 4.226, -4.214], [0.0, 0.003, -4.214], [-4.17, 11.004, -4.214], [-2.085, 3.392, -3.01], [2.085, 7.615, -3.01], [-2.085, 10.169, -3.01], [-2.085, 7.615, -3.01], [2.085, 3.392, -3.01], [-6.256, 7.615, -3.01], [2.085, 6.781, -0.602], [2.085, 4.226, -0.602], [-2.085, 6.781, -0.602], [-2.085, 4.226, -0.602], [-6.256, 6.781, -0.602], [-2.085, 11.004, -0.602], [0.0, 3.392, 0.602], [0.0, 0.837, 0.602], [-4.17, 3.392, 0.602], [0.0, 7.615, 0.602], [-4.17, 10.169, 0.602], [-4.17, 7.615, 0.602], [0.0, 0.003, 3.01], [-4.17, 11.004, 3.01], [0.0, 6.781, 3.01], [0.0, 4.226, 3.01], [-4.17, 6.781, 3.01], [-4.17, 4.226, 3.01], [2.085, 3.392, 4.214], [-6.256, 7.615, 4.214], [-2.085, 3.392, 4.214], [2.085, 7.615, 4.214], [-2.085, 10.169, 4.214], [-2.085, 7.615, 4.214], [-6.296, 6.774, 6.606], [-1.989, 10.974, 6.726], [2.014, 6.723, 6.522], [2.046, 4.178, 6.674], [-2.059, 6.647, 6.526], [-2.112, 4.132, 6.598], [-0.05, 3.226, 7.753], [-4.144, 10.241, 7.829], [-0.012, 7.493, 7.938], [-4.138, 7.643, 7.761], [-0.108, 0.65, 7.866], [-4.103, 3.426, 8.171], [-2.042, 8.039, 9.027], [-4.607, 6.012, 9.523], [2.084, 8.272, 9.222], [1.885, 5.014, 9.592], [-3.062, 3.99, 10.689], [-0.149, 3.804, 10.21], [-4.31, 8.264, 10.398], [-4.523, 10.639, 10.375], [4.287, 6.498, 10.138], [-1.786, 8.871, 12.182], [-2.54, 6.665, 10.805], [-6.093, 6.889, 11.182], [-6.609, 9.32, 11.104], [-0.253, 6.313, 10.3], [2.041, 7.046, 11.164], [-2.762, 11.53, 11.922], [-0.828, 2.317, 12.081], [-3.826, 6.443, 12.761], [2.614, 5.084, 12.336], [-1.873, 7.759, 14.753], [1.33, 2.991, 13.466], [-2.548, 3.662, 13.28], [-4.051, 12.074, 14.012], [0.829, 8.021, 12.959], [-4.711, 3.426, 14.211], [-6.847, 7.246, 13.384], [-0.463, 4.787, 13.56], [-2.718, 5.214, 15.414], [-4.517, 9.606, 13.535], [2.274, 4.511, 15.081], [-0.512, -0.268, 16.007], [-2.082, 2.468, 15.272], [-4.051, 8.061, 16.173], [1.149, 2.198, 15.752], [0.233, 6.599, 15.92], [-0.584, 8.993, 16.927], [-3.002, 10.719, 15.632], [-5.814, 6.128, 17.002], [-0.429, 3.976, 17.447], [-2.087, 6.785, 18.296], [-2.555, 9.898, 18.41], [4.021, 5.774, 18.875], [2.222, 8.282, 17.882], [-3.698, 4.296, 18.362], [-4.542, 7.873, 19.688], [2.694, 3.503, 18.162], [1.03, 6.016, 18.664], [0.482, 10.697, 21.583], [-1.756, 11.97, 20.438], [0.662, 1.595, 19.331], [-1.468, 3.821, 20.458]]}}, {"contact_face": "(211)", "contact_strains_percent": [2.5, -6.8], "area_angstrom2": 84.8, "formula": "Cd43Li55S48", "electron_barrier_eV": -0.34, "hole_barrier_eV": 2.5, "interface_energy_J_per_m2": -4.22, "rough_electron_barriers_at_the_semiconductors_upper_and_lower_faces_from_the_field_in_its_middle_eV": [-0.75, 0.07], "depth_of_the_deepest_atom_whose_bonding_differs_from_the_bulks_angstrom": 4.9, "k_mesh": [4, 4, 1], "largest_force_eV_per_angstrom": 0.05, "relaxation_settled": true, "thickest_mixed_layer_angstrom": 8.7, "contact_atoms": 55, "contact_atoms_over_3.6_angstrom_from_the_semiconductors": 0, "structure_from_the_learned_potential": {"lattice_angstrom": [[4.17, 6.778, 0.0], [-8.341, 6.778, 0.0], [-4.302, 2.731, 36.865]], "species": ["S", "S", "Cd", "S", "Li", "Li", "Li", "Li", "S", "Li", "Cd", "Li", "Li", "Li", "S", "S", "Cd", "Li", "Li", "S", "Li", "Cd", "Li", "Li", "Li", "S", "Li", "Li", "Cd", "Cd", "Cd", "Cd", "S", "Li", "S", "Li", "Li", "Cd", "S", "S", "S", "Cd", "Cd", "Cd", "S", "Cd", "S", "Cd", "S", "Cd", "S", "Cd", "S", "Cd", "S", "Cd", "S", "Cd", "S", "Cd", "S", "Cd", "S", "Cd", "S", "Cd", "S", "Cd", "S", "Cd", "S", "Cd", "S", "Cd", "S", "Cd", "S", "Cd", "S", "Cd", "S", "Cd", "S", "Cd", "S", "Cd", "S", "Cd", "S", "Cd", "S", "Cd", "Cd", "Cd", "S", "S", "S", "Li", "Li", "Li", "Li", "Li", "S", "S", "Li", "S", "Li", "Li", "S", "Li", "S", "S", "Li", "Li", "Li", "Li", "Li", "Cd", "Cd", "Cd", "S", "Li", "Li", "Li", "Li", "Cd", "Cd", "S", "Li", "Li", "Li", "Li", "Li", "Li", "Li", "Li", "Li", "Li", "Li", "Li", "Li", "Li", "Li", "Li", "Li", "Li"], "cartesian_positions_angstrom": [[-1.9, 9.449, -17.653], [-7.42, 6.812, -17.011], [-1.452, 3.846, -16.59], [1.181, 7.322, -16.412], [3.908, 5.233, -15.669], [-0.232, 9.35, -15.681], [-3.066, 8.622, -15.776], [-5.581, 7.399, -15.677], [-5.284, 9.803, -15.698], [1.117, 4.51, -15.054], [-3.531, 5.346, -15.152], [-0.818, 6.709, -15.022], [1.713, 7.316, -13.982], [0.928, 1.559, -13.462], [-4.452, 13.138, -13.694], [-1.79, 8.843, -13.738], [-1.565, 3.61, -13.646], [-2.916, 11.196, -13.255], [-4.392, 9.058, -13.432], [0.248, 5.67, -13.15], [-0.131, 10.375, -12.845], [-5.062, 6.418, -13.023], [-1.933, 6.534, -12.544], [2.345, 5.122, -12.144], [-7.991, 6.26, -11.358], [-4.312, 10.332, -11.413], [-2.492, 8.908, -11.216], [0.511, 7.269, -11.349], [-0.569, 2.258, -11.218], [-6.095, 8.311, -10.966], [-2.659, 4.131, -10.612], [-5.324, 5.19, -10.446], [2.468, 6.735, -10.179], [0.455, 5.235, -9.443], [-1.516, 6.979, -10.176], [-4.599, 11.305, -9.311], [-0.769, 8.794, -8.795], [-6.188, 7.121, -8.363], [-2.13, 10.731, -8.105], [-2.101, 3.99, -7.906], [2.023, 4.17, -7.741], [2.194, 6.762, -7.572], [-2.179, 6.501, -7.658], [-4.267, 3.565, -6.578], [-0.024, 7.642, -6.683], [-4.137, 10.08, -6.566], [-4.216, 7.521, -6.653], [-0.031, 3.257, -6.548], [0.195, 0.738, -6.645], [0.0, 6.781, -4.214], [0.0, 4.226, -4.214], [-4.17, 6.781, -4.214], [-4.17, 4.226, -4.214], [0.0, 0.003, -4.214], [-4.17, 11.004, -4.214], [-2.085, 3.392, -3.01], [2.085, 7.615, -3.01], [-2.085, 10.169, -3.01], [-2.085, 7.615, -3.01], [2.085, 3.392, -3.01], [-6.256, 7.615, -3.01], [2.085, 6.781, -0.602], [2.085, 4.226, -0.602], [-2.085, 6.781, -0.602], [-2.085, 4.226, -0.602], [-6.256, 6.781, -0.602], [-2.085, 11.004, -0.602], [0.0, 3.392, 0.602], [0.0, 0.837, 0.602], [-4.17, 3.392, 0.602], [0.0, 7.615, 0.602], [-4.17, 10.169, 0.602], [-4.17, 7.615, 0.602], [0.0, 0.003, 3.01], [-4.17, 11.004, 3.01], [0.0, 6.781, 3.01], [0.0, 4.226, 3.01], [-4.17, 6.781, 3.01], [-4.17, 4.226, 3.01], [2.085, 3.392, 4.214], [-6.256, 7.615, 4.214], [-2.085, 3.392, 4.214], [2.085, 7.615, 4.214], [-2.085, 10.169, 4.214], [-2.085, 7.615, 4.214], [-6.284, 6.7, 6.516], [-2.143, 10.902, 6.664], [2.017, 6.752, 6.529], [2.08, 4.15, 6.729], [-1.988, 6.746, 6.533], [-2.114, 4.152, 6.705], [-0.088, 9.901, 7.658], [-4.18, 9.833, 7.703], [-0.015, 3.242, 7.825], [0.001, 0.639, 7.815], [-4.178, 7.307, 7.814], [0.029, 7.377, 8.009], [3.15, 5.65, 9.102], [-3.028, 5.655, 9.194], [-6.266, 5.084, 9.821], [1.562, 8.661, 9.79], [0.325, 1.158, 10.158], [-4.188, 3.765, 10.21], [-4.082, 10.457, 10.249], [-4.49, 7.972, 10.111], [-0.217, 3.546, 10.369], [-0.084, 6.267, 10.387], [-1.893, 9.207, 11.001], [2.278, 6.77, 11.088], [1.975, 4.202, 11.11], [-2.485, 6.868, 11.271], [-6.268, 6.988, 11.528], [-2.071, 4.448, 11.521], [-4.502, 5.444, 11.923], [-4.12, 12.384, 11.981], [-1.047, 2.007, 12.357], [-4.286, 8.035, 12.784], [-2.613, 10.406, 13.633], [-0.288, 8.739, 13.715], [1.745, 6.605, 14.364], [-1.344, 4.069, 13.832], [-1.994, 6.436, 13.576], [1.078, 3.688, 14.288], [-6.445, 6.494, 13.943], [-1.671, 2.331, 15.302], [-4.547, 11.654, 15.292], [-0.052, 8.181, 16.455], [-4.206, 6.676, 14.881], [-0.573, 5.243, 15.803], [-4.877, 8.834, 15.701], [-3.578, 4.356, 15.058], [2.182, 6.559, 17.135], [0.484, 0.801, 16.278], [-2.272, 10.133, 16.203], [-2.316, 3.059, 17.838], [-5.387, 6.119, 17.086], [-1.331, 9.515, 18.765], [1.799, 3.841, 17.363], [-3.881, 11.654, 18.529], [-2.624, 7.122, 16.64], [2.352, 7.655, 19.947], [-0.862, 10.667, 21.225], [-0.223, 6.022, 18.85], [-7.425, 8.387, 19.008], [-4.214, 8.56, 18.959], [-3.145, 5.298, 19.619]]}, "structure_relaxed_in_r2scan": {"lattice_angstrom": [[4.17, 6.778, 0.0], [-8.341, 6.778, 0.0], [-4.297, 2.631, 36.903]], "species": ["S", "S", "Cd", "S", "Li", "Li", "Li", "Li", "S", "Li", "Cd", "Li", "Li", "Li", "S", "S", "Cd", "Li", "Li", "S", "Li", "Cd", "Li", "Li", "Li", "S", "Li", "Li", "Cd", "Cd", "Cd", "Cd", "S", "Li", "S", "Li", "Li", "Cd", "S", "S", "S", "Cd", "Cd", "Cd", "S", "Cd", "S", "Cd", "S", "Cd", "S", "Cd", "S", "Cd", "S", "Cd", "S", "Cd", "S", "Cd", "S", "Cd", "S", "Cd", "S", "Cd", "S", "Cd", "S", "Cd", "S", "Cd", "S", "Cd", "S", "Cd", "S", "Cd", "S", "Cd", "S", "Cd", "S", "Cd", "S", "Cd", "S", "Cd", "S", "Cd", "S", "Cd", "Cd", "Cd", "S", "S", "S", "Li", "Li", "Li", "Li", "Li", "S", "S", "Li", "S", "Li", "Li", "S", "Li", "S", "S", "Li", "Li", "Li", "Li", "Li", "Cd", "Cd", "Cd", "S", "Li", "Li", "Li", "Li", "Cd", "Cd", "S", "Li", "Li", "Li", "Li", "Li", "Li", "Li", "Li", "Li", "Li", "Li", "Li", "Li", "Li", "Li", "Li", "Li", "Li"], "cartesian_positions_angstrom": [[-1.931, 9.436, -17.635], [-7.464, 6.781, -17.066], [-1.487, 3.84, -16.753], [1.196, 7.344, -16.374], [3.894, 5.215, -15.677], [-0.258, 9.358, -15.672], [-3.073, 8.535, -15.775], [-5.626, 7.396, -15.769], [-5.328, 9.784, -15.706], [1.075, 4.468, -15.088], [-3.519, 5.415, -15.21], [-0.772, 6.696, -14.991], [1.784, 7.232, -13.973], [0.909, 1.626, -13.475], [-4.345, 13.124, -13.693], [-1.776, 8.812, -13.739], [-1.533, 3.596, -13.811], [-2.873, 11.161, -13.211], [-4.39, 9.079, -13.464], [0.308, 5.62, -13.123], [-0.104, 10.371, -12.885], [-4.996, 6.403, -13.07], [-1.897, 6.448, -12.566], [2.427, 5.094, -12.193], [-7.964, 6.346, -11.366], [-4.254, 10.308, -11.399], [-2.435, 8.872, -11.351], [0.515, 7.273, -11.347], [-0.443, 2.369, -11.1], [-6.009, 8.28, -11.021], [-2.685, 4.02, -10.599], [-5.382, 5.048, -10.531], [2.464, 6.706, -10.188], [0.468, 5.135, -9.583], [-1.526, 7.0, -10.182], [-4.726, 11.35, -9.381], [-0.856, 8.907, -8.903], [-6.19, 7.046, -8.403], [-2.138, 10.809, -8.025], [-2.096, 4.017, -7.848], [2.018, 4.196, -7.695], [2.169, 6.792, -7.615], [-2.168, 6.537, -7.702], [-4.258, 3.546, -6.59], [-0.038, 7.663, -6.67], [-4.147, 10.064, -6.592], [-4.222, 7.51, -6.644], [-0.03, 3.236, -6.564], [0.18, 0.729, -6.631], [0.0, 6.781, -4.214], [0.0, 4.226, -4.214], [-4.17, 6.781, -4.214], [-4.17, 4.226, -4.214], [0.0, 0.003, -4.214], [-4.17, 11.004, -4.214], [-2.085, 3.392, -3.01], [2.085, 7.615, -3.01], [-2.085, 10.169, -3.01], [-2.085, 7.615, -3.01], [2.085, 3.392, -3.01], [-6.256, 7.615, -3.01], [2.085, 6.781, -0.602], [2.085, 4.226, -0.602], [-2.085, 6.781, -0.602], [-2.085, 4.226, -0.602], [-6.256, 6.781, -0.602], [-2.085, 11.004, -0.602], [0.0, 3.392, 0.602], [0.0, 0.837, 0.602], [-4.17, 3.392, 0.602], [0.0, 7.615, 0.602], [-4.17, 10.169, 0.602], [-4.17, 7.615, 0.602], [0.0, 0.003, 3.01], [-4.17, 11.004, 3.01], [0.0, 6.781, 3.01], [0.0, 4.226, 3.01], [-4.17, 6.781, 3.01], [-4.17, 4.226, 3.01], [2.085, 3.392, 4.214], [-6.256, 7.615, 4.214], [-2.085, 3.392, 4.214], [2.085, 7.615, 4.214], [-2.085, 10.169, 4.214], [-2.085, 7.615, 4.214], [-6.275, 6.69, 6.546], [-2.144, 10.898, 6.638], [2.046, 6.76, 6.565], [2.102, 4.16, 6.694], [-1.994, 6.732, 6.556], [-2.104, 4.144, 6.67], [-0.083, 9.936, 7.689], [-4.174, 9.85, 7.751], [0.006, 3.281, 7.831], [0.023, 0.662, 7.824], [-4.172, 7.304, 7.831], [0.027, 7.398, 7.975], [3.258, 5.669, 9.148], [-3.088, 5.683, 9.29], [-6.24, 5.081, 9.959], [1.622, 8.71, 9.793], [0.306, 1.215, 10.255], [-4.158, 3.743, 10.227], [-4.056, 10.463, 10.262], [-4.472, 7.976, 10.158], [-0.171, 3.619, 10.335], [-0.056, 6.274, 10.335], [-1.849, 9.19, 11.062], [2.292, 6.789, 10.992], [2.005, 4.242, 11.109], [-2.473, 6.872, 11.28], [-6.239, 6.98, 11.522], [-1.986, 4.492, 11.535], [-4.498, 5.396, 12.069], [-4.166, 12.482, 12.067], [-1.417, 1.827, 12.627], [-4.287, 8.017, 12.819], [-2.671, 10.39, 13.637], [-0.302, 8.798, 13.822], [1.71, 6.691, 14.545], [-1.396, 4.128, 13.832], [-1.974, 6.477, 13.608], [1.005, 3.724, 14.254], [-6.444, 6.499, 13.922], [-1.681, 2.418, 15.325], [-4.588, 11.668, 15.252], [-0.061, 8.108, 16.552], [-4.245, 6.66, 14.838], [-0.574, 5.189, 15.864], [-4.846, 8.817, 15.666], [-3.573, 4.424, 15.099], [2.187, 6.471, 17.272], [0.368, 0.782, 16.236], [-2.266, 10.159, 16.267], [-2.234, 2.973, 17.892], [-5.399, 6.262, 17.131], [-1.367, 9.591, 18.834], [1.864, 3.783, 17.39], [-3.877, 11.672, 18.6], [-2.689, 7.146, 16.618], [2.359, 7.554, 19.97], [-0.821, 10.57, 21.282], [-0.233, 5.836, 18.92], [-7.448, 8.357, 19.01], [-4.228, 8.6, 19.001], [-3.157, 5.141, 19.623]]}}], "notes_on_the_results": {"notes": ["in cells 1 and 2 the two interfaces together are rich in the semiconductor's anions, as the search could choose among a face's endings and add atoms; a real contact with fewer to draw on could have another barrier", "in cell 2 none of the contact's atoms is clear of the semiconductor's, so the Fermi level is the reacted layer's, which needn't be a metal", "at electron barriers under 0.18 eV the Fermi level is inside r²SCAN's own conduction band, whose electrons may hold the barrier up", "in all of its cells the two crystals have mixed, so the interface isn't abrupt: the barrier there is that of the mixed layer found, and not of the contact's own crystal and face, and the interface energy includes the heat of that reaction, as far as this thin cell and short search let it go", "the search could add or remove atoms at the chemical potentials given, as if from a reservoir, and the interface energy includes what that gained; had the two crystals been their only source, with pure elements left over, the same cells would give −3.73 J/m², or less if those elements reacted in turn", "in cell 1 the thin contact has sheared, changed its structure or lost its order, as most atoms in its middle have left its crystal's sites, and the interface energy includes what that gained", "the calculated gap is 0.2 to 0.4 eV narrower than the measured one"]}, "run_times": ["structure search with the learned potential PET-MAD, 2 runs (137 to 146 atoms): 759 to 819 s each on 16 vCPUs (AMD EPYC).", "r²SCAN relaxation in our DFT code, 2 runs (137 to 146 atoms): 118 to 173 s each on 16 vCPUs (AMD EPYC).", "r²SCAN single point in our DFT code (137 atoms): 946 s on 16 vCPUs (Intel Xeon).", "r²SCAN single point in our DFT code (146 atoms): 162 s on 16 vCPUs (AMD EPYC)."]}